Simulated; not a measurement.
{"formula": "Sr4Ni", "space_group": "Cmce", "property": "magnetic ground state among collinear orders", "method": {"name": "r²SCAN+rVV10", "program": "dft", "known_error": "On metals of V to Ni other than oxides and halides in our tests, it told rightly whether a magnet has a net moment or is an antiferromagnet in 82 of 96, made strong magnets' net moments 14% too large on average, and gave moments to 13 of 22 that have no magnetic order. Its competing phases and elements may have used any of our builds. Put on one zero, their energies agreed within 0.13 meV per atom in nine of ten, but about one magnetic run in fifty ended in another state."}, "values": {"magnetic_order": "none", "kind_of_order_is_decided_in_this_method": true, "net_moment_μB_per_formula_unit": 0.0}, "structure": {"cell": {"a": 8.428, "b": 14.849, "c": 7.015}, "sites": [["Sr", "8e", 0.25, 0.0772, 0.25], ["Sr", "8f", 0, 0.1642, 0.7745], ["Ni", "4a", 0, 0, 0]], "relaxed_in": "r²SCAN+rVV10", "starting_structure": "a calculated one from the Alexandria database"}, "ground_state": {"method": "r²SCAN+rVV10", "program": "dft", "energy_above_hull_meV_per_atom": 52}, "notes_on_the_results": {"notes": ["No lower state came from starting with parallel spins. The relaxation ended with a net 0.15 μB in its cell of 10 atoms, which counts as only a trace, so the final run had no spin."]}}